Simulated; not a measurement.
{"formula": "ZnInVF6", "space_group": "C2", "property": "refractive index and optical absorption", "method": {"name": "r²SCAN+U by independent particles, moved to HSE06's gap, without excitons, local fields, phonons or spin–orbit coupling", "program": "dft", "known_error": "We have no test on magnets, and in our tests on 54 other crystals with direct gaps over 1.2 eV, it missed the refractive index measured below the gap by 3% on average."}, "notes": ["In a magnet one shift for all transitions is crude, and those within an ion's own shell, which colour many such crystals, are missing.", "Spin–orbit coupling, which is left out, may change the gap and this spectrum.", "The onsets share the error of HSE06's gap. In our tests on 44 magnetic insulators of 3d metals, HSE06 missed the measured gap, mostly an edge of absorption, by 0.7 eV on average, and was usually too wide.", "Coordinates of k are in the reciprocal axes of the conventional cell.", "The remaining notes are on the crystal's structure and ground state.", "In our tests on five chlorides and bromides, the gap in r²SCAN with a U was up to 1.5 eV too narrow. We have tested no fluoride, whose gap may be several eV too narrow.", "r²SCAN+U can choose the wrong magnetic order, or give one to a crystal that really has none.", "With a U, an order of the d orbitals can distort a crystal far more than it really does."], "caution": "The crystal's structure or ground state is in some doubt; see the notes after the results.", "structure": {"cell": {"a": 5.393, "b": 9.181, "c": 5.9, "beta": 90.64}, "sites": [["Zn", "2a", 0, 0, 0], ["In", "2b", 0, 0.6768, 0.5], ["V", "2a", 0, 0.3373, 0], ["F", "4c", 0.1194, 0.1741, 0.1834], ["F", "4c", 0.182, 0.4732, 0.1853], ["F", "4c", 0.1958, 0.8531, 0.184]], "relaxed_in": "r²SCAN+U (U = 1 eV on V)", "starting_structure": "a calculated one from the Alexandria database"}, "values": {"refractive_index_at_long_wavelengths": 1.61, "electronic_permittivity": 2.6, "refractive_index_at_589_nm": 1.64, "refractive_index_at_589_nm_by_polarisation": {"at 43° from a": 1.62, "along b": 1.65, "at 44° from c": 1.66}, "birefringence_at_long_wavelengths": 0.031, "birefringence_at_589_nm": 0.04, "abbe_number": 26, "onset_of_direct_absorption_at_1_per_μm_eV": 3.3, "onset_above_band_gap_eV": 0.07, "onset_of_direct_absorption_at_10_per_μm_eV": 5.89, "direct_absorption_at_589_nm_per_μm": 0, "efficiency_of_an_ideal_solar_cell_0.5_μm_thick_by_direct_absorption_percent": 1.6}, "ground_state": {"method": "r²SCAN+U", "program": "dft", "energy_above_hull_meV_per_atom": 49, "magnetic_order": "ferromagnetic", "kind_of_order_is_decided_in_this_method": false}, "notes_on_the_results": {"notes": ["Every transition is moved up by 1.57 eV, which makes the least direct gap 3.23 eV, as in HSE06. That is also its band gap.", "The transition across r²SCAN+U's least direct gap, at the zone-boundary point k = (0, 1, 0.5), is weak: its Kane energy 2|p|²/m is 0.05 eV, as a mean over polarisations. No transition at that point up to 3.0 eV higher has a mean Kane energy of 1 eV.", "Some polarisation reaches 1 per μm at 3.23 eV, and at 3.38 eV all of them do, a spread of 0.15 eV. The first polarisation lies at 33° from c and the last at 37° from a, 86° apart.", "Up to 10 eV, the mean ε₂, smoothed, has 6 peaks, of which the lowest in energy and the most prominent are 0.23 at 3.4 eV, 0.44 at 4.1 eV, 2.9 at 7.1 eV and 2.4 at 8.0 eV.", "The remaining notes are on the crystal's structure and ground state.", "The crystal's relaxation began in space group P312 with 9 atoms in the primitive cell, and didn't keep that symmetry.", "The magnetic order is undecided, since the lowest states are too close to rank with confidence.", "The gap depends on the order: in r²SCAN+U and on the same k-points, another state, with opposed spins and no net moment, has a gap that is 0.13 eV wider."]}, "run_times": {"this_property": ["HSE06 single point with band energies (9 atoms, 48 k-points, bands at 5 k-points, spin-polarised): 44 s on 16 vCPUs (AMD EPYC).", "r²SCAN+U single point with independent-particle optics, 2 runs (9 atoms, 256 k-points, spin-polarised): 40 s (1 k-point for the optics, 20 empty bands) and 4.3 min (36 empty bands) on 16 vCPUs (AMD EPYC).", "Together these used 92 vCPU-minutes."]}}